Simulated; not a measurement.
{"formula": "RbAgOsBr6", "space_group": "C2", "property": "refractive index and optical absorption", "method": {"name": "r²SCAN+rVV10 by independent particles, moved to HSE06's gap, without excitons, local fields, phonons or spin–orbit coupling", "program": "dft", "known_error": "We have no test on magnets, and in our tests on 54 other crystals with direct gaps over 1.2 eV, it missed the refractive index measured below the gap by 3% on average."}, "notes": ["Spin–orbit coupling, which is left out, may change the gap and this spectrum.", "The onsets share the error of HSE06's gap. In our one test on a magnet of a 4d or 5d metal HSE06's gap was about 2 eV wider than the measured one, and in 44 magnetic insulators of 3d metals it missed by 0.7 eV on average.", "The remaining notes are on the crystal's structure and ground state.", "Without a U, the gap in r²SCAN+rVV10 of a compound with moments on an open d shell can be several times too narrow.", "The magnetic orders were compared without spin–orbit coupling, which is strong on Os, and can change which is lowest.", "r²SCAN+rVV10 can choose the wrong magnetic order, or give one to a crystal that really has none."], "caution": "Some of these results are doubtful; see the notes after them.", "values": {"refractive_index_at_long_wavelengths": 2.11, "electronic_permittivity": 4.46, "refractive_index_at_589_nm": 1.5, "refractive_index_at_589_nm_by_polarisation": {"along b": 0.89, "at 17° from a": 1.66, "at 15° from c": 1.93}, "birefringence_at_long_wavelengths": 0.155, "birefringence_at_589_nm": 1.035, "abbe_number": null, "onset_of_direct_absorption_at_1_per_μm_eV": 1.39, "onset_above_band_gap_eV": 0.0, "onset_of_direct_absorption_at_10_per_μm_eV": 1.97, "direct_absorption_at_589_nm_per_μm": 21, "efficiency_of_an_ideal_solar_cell_0.5_μm_thick_by_direct_absorption_percent": 30.2}, "structure": {"cell": {"a": 7.311, "b": 11.602, "c": 14.241, "beta": 92.24}, "sites": [["Rb", "2a", 0, 0, 0], ["Rb", "2b", 0, 0, 0.5], ["Ag", "4c", 0.0001, 0.6945, 0.2494], ["Os", "4c", 0.0002, 0.3363, 0.7484], ["Br", "4c", 0.144, 0.492, 0.3477], ["Br", "4c", 0.1493, 0.4909, 0.8444], ["Br", "4c", 0.1676, 0.19, 0.846], ["Br", "4c", 0.1711, 0.1916, 0.3488], ["Br", "4c", 0.2432, 0.8254, 0.3627], ["Br", "4c", 0.2433, 0.8288, 0.8597]], "relaxed_in": "r²SCAN+rVV10", "starting_structure": "a calculated one from the Alexandria database"}, "ground_state": {"method": "r²SCAN+rVV10", "program": "dft", "energy_above_hull_meV_per_atom": 84, "magnetic_order": "antiferromagnetic"}, "notes_on_the_results": {"notes": ["Every transition is moved up by 1.00 eV, which makes the least direct gap 1.39 eV, as in HSE06. That is also its band gap, to within 0.02 eV.", "The transition across r²SCAN+rVV10's least direct gap is forbidden or nearly so: its Kane energy 2|p|²/m is under 0.01 eV. No transition at that point up to 3.0 eV higher has a mean Kane energy of 1 eV.", "The polarisations' onsets lie close together: their spread, from where one reaches 1 per μm to where all do, is 0.05 eV.", "Up to 8 eV, the mean ε₂, smoothed by 0.1 eV, has 7 peaks, of which the lowest in energy and the most prominent are 0.91 at 1.5 eV, 3.6 at 2.0 eV, 3.6 at 5.6 eV and 4.8 at 7.2 eV.", "Light of 589 nm lies above the direct gap, so the index there is the real part of a complex one, which we haven't tested and which can change fast with the wavelength. The mean index doesn't rise from 656 nm to 486, where it is 2.54 and 1.87, so it has no Abbe number.", "The mean indices, the absorption, its onsets and the efficiency are from n and k averaged over the three principal polarisations, whose permittivities are the eigenvalues of the complex tensor. The electronic permittivity is the mean of those eigenvalues in the static limit, and so needn't be the mean index squared. At 589 nm the three polarisations have indices of 0.89, 1.69 and 1.91, and coefficients 4πk/λ of 52, 9.9 and 2.3 per μm. The principal polarisations aren't all linear here, so their indices differ from those of linear ones, which give the birefringence. Where the polarisations differ much, a real film or powder can be far from their mean, depending on its grains' size and orientation. For the first polarisation, ε₁ is negative, and a flat face would reflect 63% of the light, so the coefficient says how fast light dies away inside the crystal, and not how much of a beam is absorbed. Strong transitions at lower photon energies push at least one polarisation's ε₁ near or below zero there. Local fields and those transitions' lifetimes would move and weaken that resonance, so the values at this wavelength are only rough.", "Sunlight (AM1.5G) offers 33.5 mA/cm² above the band gap of 1.38 eV, of which a film 500 nm thick on a mirror, with no reflection at its front, absorbs 30.2. With only the radiative loss of a perfect absorber with that gap, a film's efficiency would be 30.2%. That is as uncertain as the absorption near the edge.", "The shift exceeds the gap that it corrects, so the strength of the absorption near the edge is uncertain. Where that absorption is strong, the index is uncertain too, even at long wavelengths. In a magnet one shift for all transitions is crude, and those within an ion's own shell, which colour many such crystals, are missing. If p, d or f levels of Os form a band edge, spin–orbit coupling mixes them, which can brighten a weak or forbidden transition, though not one that parity forbids.", "The remaining notes are on the crystal's structure and ground state.", "The crystal's relaxation began in space group P312 with 9 atoms in the primitive cell, and didn't keep that symmetry.", "Against the structure on which the magnetic orders were first compared, the lowest one's relaxation strains the crystal by up to 4.8% and shifts atoms by up to 0.27 Å.", "The ground state's band edges weren't searched for again with spin–orbit coupling, so its gap with that may be too wide."]}, "run_times": {"this_property": ["HSE06 single point with band energies (36 atoms, 9 k-points, bands at 7 k-points, spin-polarised): 5.4 min on 32 vCPUs (Intel Xeon).", "r²SCAN+rVV10 single point with independent-particle optics (36 atoms, 48 k-points, 398 bands, k·p interpolation between the k-points, spin-polarised): 11 min on 16 vCPUs (Intel Xeon).", "r²SCAN+rVV10 single point with independent-particle optics (36 atoms, 48 k-points, 1 k-point for the optics, 67 empty bands, spin-polarised): 9.3 min on 16 vCPUs (Intel Xeon).", "Together these used 8.2 vCPU-hours."]}}